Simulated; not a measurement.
{"material": "amorphous Be₀.₆Mg₀.₄O₀.₇₃N₀.₁₈ on monolayer MoS₂", "family": "amorphous insulators on monolayer channels", "design": {"channel": "MoS2", "host": "Be", "guest": "Mg", "share": 0.4, "nitrogen": 0.2}, "what": "one cell of amorphous Be₀.₆Mg₀.₄O₀.₇₃N₀.₁₈", "formula": "Be46Mg31N14O56", "method": "Quenched from the melt with the learned potential PET-MAD, which also gave the vibrations, and relaxed with its cell in r²SCAN (our DFT code). The gap with vibrations is from one snapshot, so its difference from the gap at rest is noisy. A gap is at Γ. It passes over one filled level for every 20 anions, and up to as many empty ones that are spread over fewer than ten atoms. The optical permittivity is from r²SCAN in VASP.", "check_against_measurements": {"summary": "This method failed its check, against 20 barriers for holes by photoemission on MoS₂ and WS₂ of one or more layers. A change of insulator was 1.31 eV off (root mean square), where 0.5 was allowed and predicting no change gives 1.28. The values were 1.0 eV off, and the worst, one each of TiO₂ and ZnO, 2.5 eV. Three changes of channel on silica were 0.95 eV off, against 0.57. Six conduction edges by internal photoemission were from 0.4 eV too low to 1.4 eV too high. These figures are from before hydrogen was tethered to the anions in the melt. The channel's gap, which the barrier for electrons subtracts, is unchecked, as are the density, the permittivity and the bonds.", "properties": {}}, "caveats": ["By our own rule, a cell is partly crystallised if its cations' strongest Bragg peak is over half a perfect crystal's. Glassy ones have 0.15 to 0.4 of it, and some lie between.", "The hybrid's gaps of these glasses can miss those of real films by about 2 eV either way. Silica's is 9.9 eV against a measured 8.9 (Afanas'ev and Stesmans, 2000)."], "quench_ps": 15.0, "partly_crystallised": false, "density_g_cm3": 2.575, "optical_permittivity_zz": 3.006, "gap_ev": {"r2scan": 3.342, "hse06": 4.183, "dielectric_dependent_pbe0": 5.609, "dielectric_dependent_pbe0_with_vibrations": 5.578}, "cations": {"Be": {"anions_around": 3.457, "median_bond_angstrom": 1.623}, "Mg": {"anions_around": 4.71, "median_bond_angstrom": 2.058}}, "largest_force_left_ev_angstrom": 0.049, "structure_from_learned_potential": {"lattice_angstrom": [[11.342, 0.0, 0.0], [0.0, 11.342, 0.0], [0.0, 0.0, 11.342]], "sites_fractional": [["O", 0.3355, 0.1566, 0.1776], ["O", 0.9187, 0.1216, 0.729], ["Be", 0.6509, 0.9145, 0.8745], ["O", 0.5978, 0.5029, 0.9583], ["Be", 0.1471, 0.0657, 0.7086], ["Mg", 0.7645, 0.6106, 0.316], ["Be", 0.9077, 0.7607, 0.9427], ["Be", 0.9584, 0.0571, 0.6126], ["Be", 0.9451, 0.3179, 0.1805], ["O", 0.3167, 0.231, 0.5423], ["Be", 0.264, 0.853, 0.0265], ["O", 0.7251, 0.52, 0.7283], ["Be", 0.886, 0.7372, 0.4934], ["O", 0.8479, 0.4531, 0.9194], ["Be", 0.5732, 0.4206, 0.0617], ["Be", 0.3238, 0.7983, 0.4265], ["O", 0.9623, 0.838, 0.8315], ["O", 0.335, 0.5323, 0.7261], ["O", 0.0895, 0.0138, 0.5916], ["Mg", 0.0632, 0.6168, 0.859], ["O", 0.0298, 0.369, 0.5811], ["Be", 0.7304, 0.0613, 0.5435], ["Mg", 0.6108, 0.2967, 0.623], ["O", 0.4483, 0.8573, 0.4113], ["Mg", 0.0759, 0.3698, 0.7549], ["Be", 0.5558, 0.0786, 0.7081], ["O", 0.2733, 0.0781, 0.983], ["Be", 0.8426, 0.543, 0.8094], ["Be", 0.7696, 0.3544, 0.4015], ["O", 0.0596, 0.2266, 0.1521], ["Be", 0.2951, 0.2113, 0.0409], ["N", 0.218, 0.8838, 0.381], ["Be", 0.0292, 0.7978, 0.0846], ["N", 0.652, 0.7412, 0.3792], ["O", 0.7766, 0.7232, 0.5871], ["O", 0.8872, 0.5859, 0.4409], ["Be", 0.5153, 0.9755, 0.4824], ["Be", 0.0992, 0.8534, 0.8562], ["Mg", 0.8941, 0.7315, 0.7131], ["N", 0.3598, 0.7986, 0.6971], ["Mg", 0.3783, 0.6332, 0.0819], ["Mg", 0.8889, 0.2588, 0.5986], ["Mg", 0.7384, 0.2423, 0.177], ["O", 0.7727, 0.245, 0.8484], ["N", 0.8914, 0.8486, 0.0578], ["O", 0.1294, 0.1979, 0.7296], ["Mg", 0.4247, 0.0159, 0.9032], ["O", 0.2724, 0.5752, 0.2094], ["Be", 0.3698, 0.4816, 0.2384], ["O", 0.0071, 0.2883, 0.9001], ["Mg", 0.6684, 0.1469, 0.9571], ["O", 0.7588, 0.3445, 0.5416], ["Be", 0.5764, 0.6017, 0.1665], ["Mg", 0.1516, 0.2497, 0.5406], ["O", 0.658, 0.973, 0.469], ["Be", 0.719, 0.8655, 0.4045], ["Be", 0.7552, 0.8032, 0.0854], ["Mg", 0.2417, 0.2809, 0.2574], ["Mg", 0.0238, 0.5558, 0.5619], ["O", 0.5176, 0.2991, 0.4772], ["Be", 0.3497, 0.0382, 0.1025], ["Be", 0.6557, 0.7093, 0.5156], ["O", 0.9607, 0.5643, 0.7274], ["O", 0.5241, 0.1359, 0.831], ["O", 0.1606, 0.7412, 0.7996], ["O", 0.5545, 0.6702, 0.8024], ["Be", 0.4791, 0.2609, 0.8513], ["O", 0.1468, 0.4718, 0.87], ["O", 0.4523, 0.0883, 0.4045], ["Mg", 0.3654, 0.9793, 0.3066], ["Be", 0.4415, 0.9107, 0.6848], ["O", 0.5333, 0.907, 0.8018], ["Be", 0.3974, 0.1229, 0.5344], ["O", 0.8243, 0.6706, 0.8774], ["O", 0.402, 0.2779, 0.9654], ["O", 0.1383, 0.1887, 0.3699], ["Be", 0.1948, 0.8576, 0.2416], ["N", 0.8688, 0.092, 0.5056], ["O", 0.874, 0.2707, 0.067], ["Be", 0.6478, 0.7587, 0.2282], ["Mg", 0.9763, 0.4514, 0.3516], ["Mg", 0.8678, 0.5605, 0.0583], ["Be", 0.8953, 0.1604, 0.3752], ["Be", 0.3458, 0.3947, 0.0136], ["O", 0.0231, 0.7418, 0.5563], ["O", 0.8602, 0.853, 0.4106], ["Be", 0.8694, 0.3162, 0.9312], ["O", 0.6984, 0.4642, 0.3677], ["O", 0.6937, 0.8881, 0.197], ["O", 0.2427, 0.3415, 0.0852], ["O", 0.1124, 0.5539, 0.3842], ["Be", 0.7778, 0.1265, 0.7704], ["Mg", 0.1684, 0.8339, 0.6448], ["O", 0.0168, 0.6597, 0.0211], ["N", 0.5013, 0.023, 0.0776], ["O", 0.0237, 0.0843, 0.949], ["Mg", 0.6857, 0.3954, 0.8583], ["N", 0.5036, 0.7245, 0.1978], ["N", 0.9631, 0.049, 0.3026], ["N", 0.3366, 0.4137, 0.3612], ["O", 0.1313, 0.876, 0.9959], ["Be", 0.5321, 0.1953, 0.3852], ["Mg", 0.1179, 0.0205, 0.4193], ["Be", 0.0509, 0.1541, 0.2663], ["Mg", 0.1097, 0.7333, 0.399], ["Be", 0.1511, 0.0165, 0.9419], ["O", 0.594, 0.2355, 0.2763], ["Mg", 0.3933, 0.6418, 0.6069], ["Mg", 0.8554, 0.9704, 0.1811], ["Be", 0.2556, 0.5481, 0.3721], ["O", 0.2909, 0.9124, 0.1548], ["N", 0.4604, 0.027, 0.6145], ["Be", 0.2915, 0.7695, 0.8196], ["Be", 0.6341, 0.9997, 0.1342], ["Be", 0.6299, 0.6176, 0.7039], ["Mg", 0.544, 0.4045, 0.3301], ["O", 0.536, 0.3547, 0.771], ["N", 0.8747, 0.2933, 0.3188], ["Mg", 0.8943, 0.9708, 0.9235], ["Be", 0.8988, 0.9823, 0.4105], ["Be", 0.3796, 0.3268, 0.4679], ["Mg", 0.6631, 0.6585, 0.9423], ["Mg", 0.0949, 0.3924, 0.0172], ["O", 0.6805, 0.1271, 0.6567], ["O", 0.576, 0.6175, 0.5779], ["Mg", 0.5, 0.2034, 0.132], ["O", 0.0938, 0.7709, 0.2127], ["Mg", 0.4762, 0.5107, 0.8305], ["O", 0.1636, 0.9714, 0.8019], ["Be", 0.5143, 0.7605, 0.338], ["N", 0.724, 0.6515, 0.142], ["O", 0.9916, 0.4587, 0.1653], ["Be", 0.2709, 0.5122, 0.8394], ["O", 0.6246, 0.2939, 0.0475], ["Be", 0.9917, 0.1945, 0.0312], ["O", 0.3501, 0.5152, 0.9534], ["Be", 0.4687, 0.7789, 0.8141], ["N", 0.3652, 0.7915, 0.9469], ["Be", 0.0214, 0.1685, 0.8263], ["O", 0.7379, 0.0825, 0.1089], ["O", 0.3019, 0.6654, 0.4525], ["O", 0.7424, 0.0147, 0.8558], ["Mg", 0.1051, 0.5992, 0.1812], ["O", 0.6566, 0.8274, 0.9792], ["N", 0.4958, 0.4775, 0.168], ["Mg", 0.499, 0.8432, 0.0655], ["Mg", 0.7481, 0.5186, 0.5495]]}, "structure_after_r2scan": {"lattice_angstrom": [[11.759, 0.043, -0.11], [0.043, 11.382, -0.046], [-0.11, -0.046, 10.89]], "sites_fractional": [["O", 0.3326, 0.1371, 0.1886], ["O", 0.9106, 0.1056, 0.7392], ["Be", 0.6482, 0.9224, 0.8828], ["O", 0.5915, 0.5291, 0.0084], ["Be", 0.1281, 0.0695, 0.7], ["Mg", 0.7608, 0.6003, 0.3104], ["Be", 0.9201, 0.7646, 0.9397], ["Be", 0.9451, 0.0666, 0.608], ["Be", 0.9396, 0.3157, 0.1763], ["O", 0.3174, 0.222, 0.5569], ["Be", 0.2668, 0.8349, 0.0201], ["O", 0.7147, 0.5268, 0.7488], ["Be", 0.8748, 0.7678, 0.4926], ["O", 0.8399, 0.4581, 0.9311], ["Be", 0.5568, 0.4152, 0.084], ["Be", 0.329, 0.7965, 0.4255], ["O", 0.9725, 0.8353, 0.8214], ["O", 0.3278, 0.571, 0.7535], ["O", 0.0703, 0.0257, 0.5794], ["Mg", 0.0686, 0.6171, 0.8503], ["O", 0.033, 0.3736, 0.56], ["Be", 0.7243, 0.0702, 0.5313], ["Mg", 0.6189, 0.3175, 0.6312], ["O", 0.4505, 0.8479, 0.3996], ["Mg", 0.0551, 0.3728, 0.7478], ["Be", 0.5644, 0.0936, 0.7038], ["O", 0.2755, 0.0679, 0.979], ["Be", 0.8384, 0.545, 0.8186], ["Be", 0.7879, 0.3982, 0.3871], ["O", 0.0507, 0.2318, 0.1462], ["Be", 0.2946, 0.1978, 0.0433], ["N", 0.224, 0.8875, 0.3922], ["Be", 0.0364, 0.8081, 0.0826], ["N", 0.6573, 0.7379, 0.3747], ["O", 0.7815, 0.7111, 0.5797], ["O", 0.8731, 0.5262, 0.4263], ["Be", 0.5194, 0.9752, 0.4861], ["Be", 0.1057, 0.8481, 0.8425], ["Mg", 0.9028, 0.7299, 0.705], ["N", 0.3718, 0.7972, 0.6983], ["Mg", 0.3841, 0.6208, 0.0945], ["Mg", 0.888, 0.2791, 0.5352], ["Mg", 0.7303, 0.2595, 0.1903], ["O", 0.768, 0.2563, 0.8411], ["N", 0.8992, 0.8597, 0.0513], ["O", 0.1129, 0.2013, 0.7255], ["Mg", 0.4346, 0.0465, 0.9069], ["O", 0.2713, 0.5702, 0.2187], ["Be", 0.3497, 0.461, 0.2541], ["O", 0.9943, 0.291, 0.8975], ["Mg", 0.6804, 0.1565, 0.9598], ["O", 0.7499, 0.3698, 0.5316], ["Be", 0.6142, 0.6148, 0.1237], ["Mg", 0.1579, 0.2536, 0.5399], ["O", 0.6526, 0.976, 0.4631], ["Be", 0.7104, 0.8763, 0.3765], ["Be", 0.7725, 0.8044, 0.0796], ["Mg", 0.2491, 0.2672, 0.2666], ["Mg", 0.0165, 0.5578, 0.5433], ["O", 0.5091, 0.3042, 0.4867], ["Be", 0.3497, 0.0242, 0.1022], ["Be", 0.6584, 0.7032, 0.5127], ["O", 0.9469, 0.5502, 0.7173], ["O", 0.5399, 0.1511, 0.8306], ["O", 0.1631, 0.7371, 0.778], ["O", 0.5514, 0.6707, 0.811], ["Be", 0.486, 0.2701, 0.8642], ["O", 0.1437, 0.4676, 0.8657], ["O", 0.4508, 0.0872, 0.414], ["Mg", 0.3699, 0.9818, 0.3062], ["Be", 0.4506, 0.9094, 0.7007], ["O", 0.5215, 0.9064, 0.8317], ["Be", 0.3985, 0.1167, 0.5464], ["O", 0.8353, 0.6771, 0.8711], ["O", 0.4037, 0.2562, 0.9748], ["O", 0.1371, 0.1883, 0.3685], ["Be", 0.2021, 0.857, 0.2444], ["N", 0.8568, 0.101, 0.4963], ["O", 0.8637, 0.2638, 0.0657], ["Be", 0.6597, 0.759, 0.2238], ["Mg", 0.0013, 0.4326, 0.3487], ["Mg", 0.8828, 0.5666, 0.0647], ["Be", 0.8911, 0.158, 0.3603], ["Be", 0.3585, 0.3787, 0.05], ["O", 0.9969, 0.735, 0.5392], ["O", 0.8485, 0.8677, 0.4064], ["Be", 0.8636, 0.3197, 0.9298], ["O", 0.6977, 0.4433, 0.2902], ["O", 0.697, 0.8957, 0.216], ["O", 0.241, 0.3204, 0.089], ["O", 0.1062, 0.5656, 0.382], ["Be", 0.7748, 0.1352, 0.763], ["Mg", 0.2159, 0.8588, 0.6531], ["O", 0.0201, 0.6671, 0.0162], ["N", 0.4971, 0.0144, 0.0886], ["O", 0.0301, 0.0846, 0.9457], ["Mg", 0.6784, 0.4022, 0.89], ["N", 0.5232, 0.7061, 0.1833], ["N", 0.9657, 0.0508, 0.2969], ["N", 0.3093, 0.4098, 0.3858], ["O", 0.1385, 0.8719, 0.9877], ["Be", 0.5295, 0.1921, 0.3983], ["Mg", 0.1156, 0.0209, 0.4105], ["Be", 0.0477, 0.1595, 0.2636], ["Mg", 0.1126, 0.7416, 0.4053], ["Be", 0.1548, 0.0119, 0.9369], ["O", 0.5935, 0.2214, 0.2872], ["Mg", 0.3995, 0.6449, 0.6033], ["Mg", 0.8508, 0.9833, 0.1715], ["Be", 0.2475, 0.55, 0.3793], ["O", 0.2949, 0.8994, 0.1536], ["N", 0.4692, 0.0229, 0.6255], ["Be", 0.2972, 0.714, 0.8017], ["Be", 0.6285, 0.0028, 0.1466], ["Be", 0.6161, 0.6115, 0.7075], ["Mg", 0.5476, 0.3905, 0.3299], ["O", 0.5328, 0.3762, 0.7915], ["N", 0.8834, 0.295, 0.3238], ["Mg", 0.8996, 0.9758, 0.8958], ["Be", 0.8974, 0.9898, 0.4067], ["Be", 0.3735, 0.324, 0.4843], ["Mg", 0.6802, 0.6683, 0.9282], ["Mg", 0.1011, 0.3784, 0.0215], ["O", 0.6783, 0.1408, 0.6461], ["O", 0.5728, 0.6202, 0.5759], ["Mg", 0.4936, 0.2027, 0.1402], ["O", 0.0999, 0.7764, 0.2145], ["Mg", 0.4683, 0.5272, 0.857], ["O", 0.1632, 0.9711, 0.7871], ["Be", 0.5237, 0.7524, 0.3281], ["N", 0.7469, 0.666, 0.1349], ["O", 0.998, 0.4573, 0.16], ["Be", 0.2683, 0.5026, 0.8559], ["O", 0.6229, 0.3044, 0.0428], ["Be", 0.985, 0.1935, 0.0262], ["O", 0.3474, 0.4909, 0.9682], ["Be", 0.4572, 0.7769, 0.8283], ["N", 0.3608, 0.7566, 0.9492], ["Be", 0.0133, 0.1696, 0.8235], ["O", 0.7245, 0.0911, 0.1205], ["O", 0.2967, 0.6673, 0.4566], ["O", 0.7366, 0.0192, 0.8527], ["Mg", 0.109, 0.6023, 0.1842], ["O", 0.6679, 0.8313, 0.9832], ["N", 0.4504, 0.4092, 0.1717], ["Mg", 0.4986, 0.8359, 0.0541], ["Mg", 0.787, 0.5282, 0.5867]]}, "run_times": ["r²SCAN and HSE06 on the channel in our DFT code, 2 runs (3 to 12 atoms): 8 to 30 s each on 16 vCPUs (AMD EPYC, Intel Xeon).", "melt, quench and vibrations of the glass with PET-MAD, 6 runs (147 atoms): 3,149 to 3,360 s each on 4 vCPUs (AMD EPYC).", "r²SCAN relaxation of the glass in our DFT code, 6 runs (147 atoms): 102 to 812 s each on 16 vCPUs (AMD EPYC, Intel Xeon).", "levels of the glass in our DFT code, once with HSE06 and twice with dielectric-dependent PBE0, 6 runs (147 atoms): 258 to 689 s each on 16 vCPUs (AMD EPYC, Intel Xeon).", "melt and quench of the film with PET-MAD, 16 runs (174 atoms): 2,611 to 4,003 s each on 4 vCPUs (AMD EPYC).", "relaxation of the sheet on the film with PET-MAD and D3, 16 runs (210 atoms): 623 to 987 s each on 4 vCPUs (AMD EPYC).", "r²SCAN+rVV10 relaxation of the stack in our DFT code, 16 runs (210 atoms): 82 to 425 s each on 16 vCPUs (AMD EPYC, Intel Xeon)."]}